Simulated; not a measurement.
{"material": "amorphous Ge₃₀S₄₀Se₃₀", "family": "infrared chalcogenide glasses", "design": {"base": "Se", "second": "Ge", "second_percent": 30, "third": "S", "third_percent": 40, "fourth": null, "fourth_percent": 0}, "nominal_atomic_percent": {"Ge": 30.0, "S": 40.0, "Se": 30.0}, "method": "A learned potential (a NEP) cooled 6 melts of about 100 atoms (starting temperature 1200 K) at 0.7 K/ps, under 0.3 GPa, and another, PET-MAD, annealed them. r²SCAN+rVV10 then relaxed each glass's atoms and volume at 0 K. The melts were cooled under a load, which was chosen to bring six trial glasses near their measured densities. So fast a quench leaves more disorder than a real glass has, and the composition may really crystallise or unmix. VASP then calculated the cells in r²SCAN+rVV10 at one k-point, without spin. A cell counts as relaxed if no force is over 0.15 eV/Å. A learned potential proposes how the ions follow a strain or a field, and directions in which it slides are pinned. That can leave one cell's modulus a fifth too high. The moduli are Voigt's averages, an upper bound. Neighbours are counted within 0.4 Å of the sum of their covalent radii but not across four-membered rings, and their means are over the atoms. The mean bond length averages each kind of bond's median. The formation energy is from the elements' crystals and molecules, whose runs had their own cutoff and k-meshes, with no correction. The electrons' responses are plain r²SCAN's. The spectrum is of independent electrons on a finer mesh, with the empty bands raised by HSE06's shift. Tauc's line is fitted where α is 100,000 to 400,000 per cm. The index is at 1550 nm, from that spectrum alone. The index leaves out the defects' absorption, below the Tauc gap or under 0.25 eV in r²SCAN. A nearly gapless cell's index can be a fifth from the others'.", "check_against_measurements": {"summary": "Against measurements on chalcogenide films and glasses, this method's mean error, and its root-mean-square error in a change, were: density 3% low and 4% (32 cases, and 1 with no value); Young's modulus 14% low and 20% (32 cases); index 7% high and 11% (18 cases); dielectric constant κ 4% high and 24% (8 cases, and 2 with no value); Tauc gap 22% low and 29% (27 cases). Over amorphous materials of all sorts, they were 1% high and 2% for 50 bond lengths, and 1% high and 13% for 53 coordination numbers. Between like materials the Tauc gap did no better than predicting no change. There were too few cases to judge dielectric constant κ. No formation energy or thermal conductivity was compared.", "properties": {"density": {"bar": "met", "least_change_taken_as_resolved": "10%"}, "Young's modulus": {"bar": "missed, with an error in a change of 20%, against a bar of 13% and 44% for predicting no change", "least_change_taken_as_resolved": "22%"}, "refractive index": {"bar": "missed, with an error in a change of 11%, against a bar of 3.5% and 22% for predicting no change", "least_change_taken_as_resolved": "13%"}, "mean bond length": {"bar": "missed, with an error in a change of 2.7% among films, against a bar of 2% and 22% for predicting no change", "least_change_taken_as_resolved": "4%"}, "mean coordination number": {"bar": "missed, with an error in a change of 13% (15% among films), against a bar of 10% and 69% for predicting no change", "least_change_taken_as_resolved": "17%"}}, "failed": {"Tauc gap, between like materials": "an error in a change of 29%, against a bar of 9% and 24% for predicting no change"}}, "remarks": ["Tauc's line is fitted to the cells' mean r²SCAN spectrum of independent electrons, raised by that much, where α is 100,000 to 400,000 cm⁻¹."], "density_g_per_cm3": {"mean": 3.307, "standard_error": 0.04, "cells": 6}, "youngs_modulus_gpa": {"mean": 15.595, "standard_error": 1.327, "cells": 6}, "refractive_index": {"mean": 2.199, "standard_error": 0.005, "cells": 4}, "static_dielectric_constant": {"mean": 6.594, "standard_error": 0.045, "cells": 4}, "tauc_gap_ev": {"mean": 2.123, "standard_error": 0.072, "cells": 4}, "mean_coordination": {"mean": 2.597, "standard_error": 0.003, "cells": 6}, "mean_bond_length_angstrom": {"mean": 2.288, "standard_error": 0.001, "cells": 6}, "formation_energy_ev_per_atom": {"mean": -0.233, "standard_error": 0.003, "cells": 6}, "reuss_lower_bound_on_youngs_modulus_gpa": 12.636, "neighbours": {"Ge": {"S": {"number": 2.406, "median_distance_angstrom": 2.238}, "Se": {"number": 1.578, "median_distance_angstrom": 2.375}}, "S": {"Ge": {"number": 1.804, "median_distance_angstrom": 2.238}, "S": {"number": 0.083, "median_distance_angstrom": 2.054}, "Se": {"number": 0.108, "median_distance_angstrom": 2.209}}, "Se": {"Ge": {"number": 1.578, "median_distance_angstrom": 2.375}, "S": {"number": 0.144, "median_distance_angstrom": 2.209}, "Se": {"number": 0.289, "median_distance_angstrom": 2.344}}}, "spectrum": {"note": "Near and below the gap it includes the defect states that so fast a quench leaves.", "photon_energy_ev": [1.1, 1.6, 2.1, 2.6, 3.1, 3.6, 4.1, 4.6, 5.1], "epsilon_2": [0.0, 0.0, 0.025, 0.328, 1.352, 3.1, 4.12, 4.219, 4.382]}, "notes_on_the_results": {"remarks": ["HSE06's highest filled and lowest empty levels at Γ, which may be a defect's, lie 2.18, 2.40, 2.44, 2.13 eV apart in the cells. It puts the six levels on each side of the gap 0.69 eV further apart, on average, than r²SCAN does.", "The cells' own indices are 2.194, 2.188, 2.207, 2.205, and those cells' mean density is 3.313 g/cm³."]}, "run_times": ["melt and quench on a learned NEP in LAMMPS, and an anneal on PET-MAD-S 1.6, 6 runs (100 atoms): 1,277 to 2,229 s each on 4 vCPUs (AMD EPYC).", "r²SCAN+rVV10 relaxation in VASP, 6 runs (100 atoms): 348 to 1,333 s each on 16 vCPUs (AMD EPYC).", "r²SCAN response to a field in VASP, 4 runs (100 atoms): 1,234 to 1,861 s each on 16 vCPUs (AMD EPYC, Intel Xeon).", "r²SCAN+rVV10 force constants in VASP, 4 runs (100 atoms): 435 to 1,024 s each on 16 vCPUs (AMD EPYC).", "r²SCAN+rVV10 elastic constants in VASP, 6 runs (100 atoms): 1,081 to 1,855 s each on 16 vCPUs (AMD EPYC, Intel Xeon).", "HSE06 levels in VASP, 4 runs (100 atoms): 150 to 246 s each on 16 vCPUs (AMD EPYC, Intel Xeon).", "r²SCAN optical spectrum in VASP, 4 runs (100 atoms): 543 to 1,214 s each on 16 vCPUs (AMD EPYC)."]}